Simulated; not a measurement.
{"formula": "CsNaZrSe3", "space_group": "Cmcm", "property": "spin–orbit splittings at the band edges", "method": {"name": "r²SCAN with spin–orbit coupling", "program": "dft", "known_error": "In our tests on 11 semiconductors with no atom heavier than tellurium, r²SCAN's split-off energies were typically 5% under the measured ones (in Carrier and Wei, arXiv:cond-mat/0403409), while its gaps are usually too narrow, and its spin splittings have had only one test against measurement (Sakano et al., arXiv:1205.3005)."}, "notes": ["The bands, and so the gap, were made self-consistent with spin–orbit coupling, with no atom moved.", "The crystal has an inversion, which with time reversal keeps every level twofold, so no band's spins are split.", "Coordinates of k are in the reciprocal axes of the conventional cell.", "The remaining notes are on the crystal's structure and ground state.", "The gap in r²SCAN+rVV10 is typically 20 to 30% too narrow, by our tests."], "structure": {"cell": {"a": 7.604, "b": 13.84, "c": 7.332}, "sites": [["Cs", "4c", 0, 0.2409, 0.25], ["Na", "4c", 0, 0.9319, 0.25], ["Zr", "4c", 0, 0.5533, 0.25], ["Se", "4c", 0, 0.7306, 0.25], ["Se", "8e", 0.2653, 0, 0]], "relaxed_in": "r²SCAN+rVV10", "starting_structure": "a calculated one from the Alexandria database"}, "values": {"r²SCAN_gap_without_the_coupling_eV": 1.77, "r²SCAN_gap_with_the_coupling_eV": 1.75, "valence_top_at": "zone-boundary point k = (0, 1, 0)", "conduction_bottom_at": "Γ", "valence_spin_splitting_meV": 0, "valence_spin_splitting_coefficient_α_eV_Å": 0, "conduction_spin_splitting_meV": 0, "conduction_spin_splitting_coefficient_α_eV_Å": 0}, "ground_state": {"method": "r²SCAN+rVV10", "program": "dft", "energy_above_hull_meV_per_atom": 40, "magnetic_order": "none"}, "notes_on_the_results": {"notes": ["Without the coupling, neither edge is a threefold level that lies clear of the other bands, so no split-off energy is given."]}, "run_times": {"this_property": ["r²SCAN single point, 2 runs (12 atoms): 11 s (36 k-points) and 23 s (5×5×5 k-mesh) on 4 vCPUs (Intel Xeon).", "r²SCAN single point with band energies, 2 runs (12 atoms, 36 k-points): 14 s (bands at 15 k-points) and 19 s (bands at 33 k-points) on 4 vCPUs (Intel Xeon).", "r²SCAN+SOC single point with band energies (12 atoms, 36 k-points, with a search for the band edges over many further k-points): 17 s on 16 vCPUs (Intel Xeon).", "Together these used 9.0 vCPU-minutes."]}}